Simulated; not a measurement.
{"formula": "MgO", "space_group": "Fm-3m", "property": "the bulk modulus, at the volume where the RPA's energy is least", "method": {"name": "the RPA on the bulk modulus, starting from the crystal as relaxed in r²SCAN", "program": "VASP 6.6.1; our DFT code", "by_quantity": ["bulk modulus: RPA"], "in_general": "Exact exchange plus correlation in the random-phase approximation (RPA), on r²SCAN's orbitals, at five volumes, without vibrations. The ground state's own method gives the curve's shape. Against measurements listed by Goldzak et al. (2022) and Levämäki et al. (2014), it missed on average by 2% for seven simple insulators, 4% for ten nonmagnetic transition metals and 7% for five soft metals. r²SCAN missed by 3, 8 and 6%. VASP gives the exchange and correlation energies, or our DFT code for a soft metal, and in a check the other repeats them. Our own scripts choose the cells, combine and extrapolate the runs, and fit the curve.", "caveats": ["The error is judged from the energies' scatter and their changes with the settings, and from the error of the volume, on which a modulus depends steeply. It leaves out the RPA's own error."]}, "notes": ["VASP calculated the energy by the RPA, with exact exchange, on r²SCAN's orbitals, at 7.61, 8.41, 9.29, 10.27 and 11.35 Å³ per atom.", "The error is judged from the energies' scatter and their changes with the settings, and from the error of the volume, on which a modulus depends steeply. It leaves out the RPA's own error. The calculations went as far as 125 k-points."], "values": {"bulk_modulus_by_the_RPA_in_GPa": 167}, "structure": {"cell": {"a": 4.204}, "sites": [["Mg", "4a", 0, 0, 0], ["O", "4b", 0.5, 0.5, 0.5]], "relaxed_in": "r²SCAN", "starting_structure": "a measured one from the Crystallography Open Database"}, "notes_on_the_results": {"notes": ["Bulk modulus by the RPA: 167 ± 8 GPa, at zero pressure and without vibrations. That is at 9.28 Å³ per atom, where its energy is least.", "From the same cells r²SCAN gives 167 GPa, at its own 9.29 Å³ per atom.", "At those volumes the RPA's energy lies 220, 47, 0, 45 and 168 meV per atom above the lowest of them, and r²SCAN's figures are 222, 52, 0, 45 and 169.", "r²SCAN's curve is scaled and tilted to fit the RPA's energies, which scatter about it by 2.3 meV per atom. The symmetry is kept, so nothing here tests whether the crystal is stable."], "on_the_method": {"uncertainty_of_the_calculation": {"bulk modulus": "7 GPa"}}}, "run_times": {"this_calculation": ["Our DFT code, r²SCAN relaxation in a fixed cell, 5 runs (2 atoms, 2,000 k-points, 1 step): 1 to 5 s each on 4 vCPUs, summing to 15 s."]}}